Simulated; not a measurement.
{"formula": "MnGa2O4", "space_group": "I-4", "property": "altermagnetism and spin splitting", "method": {"name": "r²SCAN+U (U = 1.7 eV on Mn)", "program": "dft", "known_error": "Its classing of a given order agreed with a second analysis for all 137 antiferromagnets in our tests, so it is as sure as the calculated order and structure."}, "notes": ["These values belong to the calculated collinear order, which may well not be the real one, and another order would have others.", "In the calculated order, spins are opposed in half of the Mn–Mn pairs at 4.75 Å and in half at 5.38 Å. The real crystal's pattern can be another.", "The remaining notes are on the crystal's structure and ground state.", "In our tests on oxides of divalent Mn or Ni, the gap in r²SCAN with a U was mostly too narrow, by up to 1.8 eV.", "r²SCAN+U can choose the wrong magnetic order, or give one to a crystal that really has none."], "structure": {"cell": {"a": 4.754, "c": 8.41}, "sites": [["Mn", "2a", 0, 0, 0], ["Ga", "2b", 0, 0, 0.5], ["Ga", "2c", 0, 0.5, 0.25], ["O", "8g", 0.1971, 0.2638, 0.3826]], "relaxed_in": "r²SCAN+U (U = 1.7 eV on Mn)", "starting_structure": "a calculated one from the Open Quantum Materials Database"}, "values": {"is_altermagnet": false, "largest_spin_moment_within_a_sphere_μB": 4.11}, "measured": ["Measured on MnGa2O4 (spinel, Fd-3m): ordered moment 3.6 μB (for Mn, Mn2+ on tetrahedral A sites, neutron diffraction)."], "ground_state": {"method": "r²SCAN+U", "program": "dft", "energy_above_hull_meV_per_atom": 113, "magnetic_order": "antiferromagnetic"}, "notes_on_the_results": {"notes": ["It isn't an altermagnet, since a translation takes one spin's atoms to the other's, which makes the two spins' bands the same at every k-point. None of the orders that were searched is one.", "The remaining notes are on the crystal's structure and ground state.", "The crystal lies 113 meV per atom above another structure of this formula, one built by analogy with a form of CoGa₂O₄, in space group Fd-3m."]}}